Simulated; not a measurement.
{"formula": "Ba3SnO4", "space_group": "Pmn2_1", "property": "refractive index and optical absorption", "method": {"name": "r²SCAN by independent particles, moved to HSE06's gap, without excitons, local fields, phonons or spin–orbit coupling", "program": "dft", "known_error": "In our tests on 54 crystals with direct gaps over 1.2 eV, it missed the refractive index measured below the gap by 3% on average, while Abbe numbers were about a quarter too high, and absorption near the edge was often only half the measured."}, "notes": ["The onsets share the error of HSE06's gap. In our tests on 31 oxides and halides of Zn, Cd, Ga, In, Ge, Sn or Sb, HSE06's gap was nearly always narrower than the measured one, by 0.55 eV on average.", "Coordinates of k are in the reciprocal axes of the conventional cell.", "The remaining notes are on the crystal's structure and ground state.", "The gap in r²SCAN is typically 20 to 30% too narrow, by our tests."], "caution": "The crystal's structure or ground state is in some doubt; see the notes after the results.", "structure": {"cell": {"a": 10.451, "b": 5.561, "c": 5.574}, "sites": [["Ba", "2a", 0, 0.2431, 0], ["Ba", "4b", 0.2506, 0.7486, 0.0081], ["Sn", "2a", 0, 0.7514, 0.5087], ["O", "2a", 0, 0.1163, 0.4806], ["O", "2a", 0, 0.7357, 0.8742], ["O", "4b", 0.2491, 0.2394, 0.022]], "relaxed_in": "r²SCAN", "starting_structure": "a calculated one from the Alexandria database"}, "values": {"refractive_index_at_long_wavelengths": 2.11, "electronic_permittivity": 4.46, "refractive_index_at_589_nm": 2.21, "refractive_index_at_589_nm_by_polarisation": {"along a": 2.3, "along b": 2.17, "along c": 2.16}, "birefringence_at_long_wavelengths": 0.109, "birefringence_at_589_nm": 0.136, "abbe_number": 14, "onset_of_direct_absorption_at_1_per_μm_eV": 3.57, "onset_above_band_gap_eV": 0.68, "onset_of_direct_absorption_at_10_per_μm_eV": 3.69, "direct_absorption_at_589_nm_per_μm": 0, "efficiency_of_an_ideal_solar_cell_0.5_μm_thick_by_direct_absorption_percent": 0.8}, "ground_state": {"method": "r²SCAN", "program": "dft", "energy_above_hull_meV_per_atom": 74, "magnetic_order": "none"}, "notes_on_the_results": {"notes": ["Every transition is moved up by 0.55 eV, which makes the least direct gap 3.57 eV, as in HSE06. The band gap in HSE06 is 2.89 eV, and without phonons nothing is absorbed between the two.", "The transition across r²SCAN's least direct gap, at the zone-boundary point k = (0.5, 0.5, 0.5), is allowed: its Kane energy 2|p|²/m is 1.54 eV, as a mean over polarisations (0.60 along a, 2.2 along b and 1.8 along c). Several states lie at each end, and the Kane energy is summed over those at one end.", "The polarisations' onsets lie close together: their spread, from where one reaches 1 per μm to where all do, is 0.01 eV.", "Up to 11 eV, the mean ε₂, smoothed, has 5 peaks, of which the lowest in energy and the most prominent are 4.1 at 4.2 eV, 4.2 at 5.9 eV, 4.4 at 6.9 eV and 4.0 at 9.1 eV.", "Sunlight (AM1.5G) offers 2.5 mA/cm² above the band gap of 2.89 eV, of which a film 500 nm thick on a mirror, with no reflection at its front, absorbs 0.3 by direct transitions. With only the radiative loss of a perfect absorber with that gap, a film's efficiency would be 0.8%. With so indirect a gap a real film also absorbs with a phonon's help, as silicon does, and could be far more efficient.", "The remaining notes are on the crystal's structure and ground state.", "The crystal's relaxation moved far from the starting structure."]}, "run_times": {"this_property": ["HSE06 single point with band energies (16 atoms, 32 k-points, bands at 1 k-point): 23 s on 16 vCPUs (Intel Xeon 6975P-C).", "r²SCAN single point with independent-particle optics, 2 runs (16 atoms, 75 k-points): 49 s (1 k-point for the optics, 60 empty bands) and 14 min (93 empty bands) on 4 vCPUs (AMD EPYC).", "Together these used 66 vCPU-minutes."]}}